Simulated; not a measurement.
{"defect": "C in place of Si", "place": "0.6 Å into the amorphous SiO₂ from interface 2, 4H-SiC(11-20) under SiO₂", "stack": "SiO₂ on 4H-SiC(11-20)", "series": ["C on the Si site of amorphous SiO₂ in a stack of SiO₂ on 4H-SiC(11-20), by its depth at interface 2, 4H-SiC(11-20) under SiO₂"], "model": "The clean cell has 247 atoms and is 10.7 × 10.1 Å in the plane. It repeats 15 Å of 4H-SiC and 11 Å of amorphous SiO₂, with no vacuum. In the plane the 4H-SiC has r²SCAN's lattice constant (a = 3.078 Å). The film is one small, fully bonded network of about 2.2 g/cm³, which stands in for the glass. Interface 1 has seven Si–O, four C–Si and three C–O bonds to the film. Interface 2 has seven Si–O, five C–Si and two C–O bonds to the film. The cell is one of 48 networks that were annealed by switching bonds under a model of springs, with four H atoms on chosen sorts of site. The learned potential PET-MAD relaxed the lowest, and r²SCAN chose among eight for a low energy, a clean gap, a small field in the channel and a usual density. The cell was aged until 47 anneals and pushes with PET-MAD proposed nothing that r²SCAN put 0.01 eV lower. r²SCAN then relaxed its atoms and its period. A real interface has many local structures, and this is only one.", "method": "Plane-wave PAW DFT in our DFT code, with waves that fade out about a cutoff of 510 eV and end at 561, the one k-point (¼, ¼, ¼) and 0.01 eV of Gaussian smearing. The meta-GGA r²SCAN and the screened hybrid HSE06 each relaxed all the atoms, at a fixed lattice. The learned potential PET-MAD, which knows no charge, relaxed 50 starts near this site and proposed 17 forms. Rough neutral single points, and then the relaxed states' orbitals, suggested which charges could be stable with the Fermi level between about -1.6 and 4.7 eV on HSE06's scale below. No charge past ±4 was tried, nor past ±2 in a cell that differs from the clean one only by an O atom or an added H. r²SCAN relaxed the likeliest forms, and some that were built by rule, with the charge +4, +3, +2, +1, 0, −1 or −2. In each charge that it held, it also relaxed any new form among the lowest two that another learned potential found from those forms and 32 or more distortions. That search had two rounds, whose starts and forms are counted together, repeats included. The second had more and other distortions, and handed up to twice as many forms to r²SCAN. HSE06 relaxed the lowest of them and further starts, with the charge +2, +1, 0, −1 or −2. Each charge's lowest state was then solved again, in every functional, with a free spin and a search for lower electronic states. A charge counts only if it stays at the defect. Its periodic images are removed by this study's own solution of Komsa and Pasquarello's model, with a Gaussian charge and a fitted dipole between layers of calculated permittivity, lined up at the far atoms. As a check, HSE06 relaxed each state again in a cell of twice the area, without that search. A layer's band edges are calculated apart, in the same functional on a k-mesh, and lined up by the potential at its inner atoms. They are the bulk material's, and lack a thin layer's confinement, though a monolayer's are those of the lone sheet. A crystal's have r²SCAN's shift from spin–orbit coupling, which nothing else has, and a glass's lie in the tails of its bands. No energy has vibrations or temperature.", "known_errors": "Against 10 measured levels of dangling bonds at Si and SiC under SiO₂, HSE06 was 0.58 eV off on average (28% of the gap). That failed our check, as it did no better between like cases than predicting no change. On Si its +1/0 levels were on average 0.31 eV too low (28%), and its 0/−1 levels 0.13 eV too high (12%). On SiC those of a C adatom over a second-layer C, which may not be the measured centre, were 2.01 eV too high (62%). On the hollow site, which was tried afterwards, its +1/0 level was 0.43 eV too low (13%), and its 0/−1 level 0.92 eV too high (28%). Against 46 measured levels of main-group defects in bulk crystals, placed in the middle of such stacks' channels, HSE06 gave a value for 43, and was 0.13 eV off on average (7% of the gap). That missed our marks, but beat predicting no change between like cases. Against 24 measured levels of transition metals placed likewise, HSE06 was 0.18 eV off on average (13% of the gap). That passed our check. Against 9 measured levels in insulators, which are less surely assigned, HSE06 gave a value for 7, and was 0.54 eV off on average (8% of the insulator's calculated gap), mostly too low. That missed our marks, but beat predicting no change between like cases. Against 36 measured valence offsets at insulators, HSE06 was 0.73 eV off on average (36% of their size), mostly too low. That missed our marks, but beat predicting no change between like cases. HSE06's isotropic hyperfine couplings were a median of 22% from 9 measured ones. That missed our marks, but beat predicting no change between like cases. A 4×4 k-mesh moved r²SCAN's formation energies of seven defects by up to 0.03 eV (about 1%) in a stack on Si that is 12 Å wide, and a Si vacancy's by 0.18 eV (about 5%) in one of 11 Å. The search for forms had one round unless the method says two, and it can miss a lower one, above all in a glass. After one round, a harder search put some charge over 0.1 eV lower in r²SCAN in 18 of 70 random defects, by 0.55 eV on average (19% of those formation energies) and up to 1.3. After two, a third round did so in 8 of 50 others, by 0.47 eV on average (23% of those formation energies) and up to 1.0. A state with fewer than two unpaired electrons had our DFT code's light search for lower electronic states, and its standard one lowered none of 180 such states. In 139 defects, VASP's r²SCAN levels on the same structures differed by 0.02 eV on average (0.8% of the first layer's HSE06 gap).", "notes": ["In charge +1 the atoms ended in different forms in HSE06 and r²SCAN, so part of their difference is one of structure.", "In HSE06's charge −1 and −2 one of the interface's own C–O bonds has broken (C6–O199), which takes up to two electrons. A level that breaks it may be the stack's own, and not the defect's.", "The defect may have further levels in its own layer's wider gap, since a charge whose orbital lies in the bands of 4H-SiC can't be kept on it here.", "In charge −2 it lies 1.6 Å into the amorphous SiO₂ from interface 2, 4H-SiC(11-20) under SiO₂."], "conventions": "Edges, levels and orbitals count from each functional's own valence edge of 4H-SiC, where that layer comes nearest to the defect. A formation energy has the Fermi level there, and exchanges atoms with graphite and Si. A solid element has its r²SCAN structure, a dense k-mesh, and no spin unless it's Cr, Mn, Fe, Co or Ni. Atoms keep their numbers in the clean stack. The near atoms' places count from the defect's centre, with z across the layers. Each is at its periodic image nearest that, so a bond may cross the cell's edge. An IAO charge is an atom's charge in our DFT code's intrinsic atomic orbitals. A distortion includes any shift of whole layers against each other, which so small a cell can exaggerate.", "the_site_in_the_clean_stack_in_HSE06": {"atoms": [{"atom": "Si175", "bonds_angstrom": ["O 1.609", "O 1.621", "O 1.650", "C 1.880"], "bond_angles_degrees": [98.8, 102.4, 107.1, 114.3, 116.5, 116.5], "iao_charge": 1.66}]}, "band_edges_eV": {"HSE06": {"4H-SiC": {"valence": 0.0, "conduction": 3.13}, "amorphous SiO₂": {"valence": -2.12, "conduction": 5.35}}, "HISS": {"4H-SiC": {"valence": 0.0, "conduction": 3.67}, "amorphous SiO₂": {"valence": -2.44, "conduction": 6.1}}, "TASK": {"4H-SiC": {"valence": 0.0, "conduction": 2.96}, "amorphous SiO₂": {"valence": -1.94, "conduction": 6.56}}, "r²SCAN": {"4H-SiC": {"valence": 0.0, "conduction": 2.6}, "amorphous SiO₂": {"valence": -1.7, "conduction": 4.67}}, "G₀W₀ from HSE06, in the bulk crystal, on HSE06's scale, with no like correction to the defect's levels": {"known_error": "G₀W₀'s edges aren't shown to be better than the hybrids'. It has no vertex terms or vibrations, its gap of Si is 1.41 eV, or 26% over the 1.12 measured at room temperature, and a start from r²SCAN made seven crystals' gaps 6 to 15% narrower.", "4H-SiC": {"valence": -0.68, "conduction": 3.01}}}, "lowest held charges as the Fermi level rises through the gap of 4H-SiC": {"HSE06": ["+2", "0", "−1", "−2"], "HISS": ["+2", "0", "−1", "−2"], "TASK": ["+2", "0", "−1", "−2"], "r²SCAN": ["+2", "0", "−1", "−2"]}, "charge_transition_levels": [{"charges": "+2/+1", "eV": {"HSE06": 0.56, "HISS": 0.71, "TASK": 0.09, "r²SCAN": 0.14}, "against 4H-SiC": {"in the gap": ["HSE06", "HISS", "TASK", "r²SCAN"]}, "in_HSE06": {"both_charges_can_be_the_lowest": false, "mass_weighted_distortion_angstrom_root_u": 9.7, "that without the shift of the whole 4H-SiC against the rest": 8.7, "note": "The two charges differ in their bonds, so the distortion and any relaxation energy include that rebonding, which may have a barrier.", "from the edges of 4H-SiC, eV": {"over_valence": 0.56, "under_conduction": 2.57}, "from the edges of amorphous SiO₂, eV": {"over_valence": 2.68, "under_conduction": 4.79}, "eV in a cell of twice the area": 0.57}}, {"charges": "+2/0", "eV": {"HSE06": 0.4, "HISS": 0.69, "TASK": 0.07, "r²SCAN": 0.05}, "against 4H-SiC": {"in the gap": ["HSE06", "HISS", "TASK", "r²SCAN"]}, "in_HSE06": {"both_charges_can_be_the_lowest": true, "mass_weighted_distortion_angstrom_root_u": 6.7, "note": "The two charges differ in their bonds, so the distortion and any relaxation energy include that rebonding, which may have a barrier.", "from the edges of 4H-SiC, eV": {"over_valence": 0.4, "under_conduction": 2.73}, "from the edges of amorphous SiO₂, eV": {"over_valence": 2.52, "under_conduction": 4.95}, "eV in a cell of twice the area": 0.4}}, {"charges": "+1/0", "eV": {"HSE06": 0.24, "HISS": 0.67, "TASK": 0.06, "r²SCAN": -0.03}, "against 4H-SiC": {"in the gap": ["HSE06", "HISS", "TASK"], "under the valence edge": ["r²SCAN"]}, "in_HSE06": {"both_charges_can_be_the_lowest": false, "mass_weighted_distortion_angstrom_root_u": 6.0, "that without the shift of the whole 4H-SiC against the rest": 5.3, "note": "The two charges differ in their bonds, so the distortion and any relaxation energy include that rebonding, which may have a barrier.", "from the edges of 4H-SiC, eV": {"over_valence": 0.24, "under_conduction": 2.9}, "from the edges of amorphous SiO₂, eV": {"over_valence": 2.36, "under_conduction": 5.11}, "at the fixed atoms of charge +1": {"vertical_level_eV": 1.76, "relaxation_energy_eV": 1.52}, "eV in a cell of twice the area": 0.23}}, {"charges": "0/−1", "eV": {"HSE06": 2.47, "HISS": 2.78, "TASK": 1.76, "r²SCAN": 1.79}, "against 4H-SiC": {"in the gap": ["HSE06", "HISS", "TASK", "r²SCAN"]}, "in_HSE06": {"both_charges_can_be_the_lowest": true, "mass_weighted_distortion_angstrom_root_u": 8.9, "note": "The two charges differ in their bonds, so the distortion and any relaxation energy include that rebonding, which may have a barrier.", "from the edges of 4H-SiC, eV": {"over_valence": 2.47, "under_conduction": 0.66}, "from the edges of amorphous SiO₂, eV": {"over_valence": 4.59, "under_conduction": 2.88}, "at the fixed atoms of charge −1": {"vertical_level_eV": 0.41, "relaxation_energy_eV": 2.06}, "eV in a cell of twice the area": 2.47}}, {"charges": "−1/−2", "eV": {"HSE06": 2.81, "HISS": 3.2, "TASK": 2.12, "r²SCAN": 2.46}, "against 4H-SiC": {"in the gap": ["HSE06", "HISS", "TASK", "r²SCAN"]}, "in_HSE06": {"both_charges_can_be_the_lowest": true, "mass_weighted_distortion_angstrom_root_u": 11.1, "that without the shift of the whole 4H-SiC against the rest": 10.0, "note": "The two charges differ in their bonds, so the distortion and any relaxation energy include that rebonding, which may have a barrier.", "from the edges of 4H-SiC, eV": {"over_valence": 2.81, "under_conduction": 0.33}, "from the edges of amorphous SiO₂, eV": {"over_valence": 4.93, "under_conduction": 2.54}, "at the fixed atoms of charge −1": {"vertical_level_eV": 3.39}, "at the fixed atoms of charge −2": {"vertical_level_eV": 2.09}, "eV in a cell of twice the area": 2.93}}], "U = E(q+1) + E(q−1) − 2E(q), in eV, by q": {"+1": {"HSE06": -0.33, "HISS": -0.04, "TASK": -0.04, "r²SCAN": -0.17}, "0": {"HSE06": 2.23, "HISS": 2.1, "TASK": 1.71, "r²SCAN": 1.81}, "−1": {"HSE06": 0.34, "HISS": 0.42, "TASK": 0.36, "r²SCAN": 0.67}}, "charge_states": [{"charge": "+2", "formation_energy_eV": {"HSE06": 4.64, "HISS": 4.5, "r²SCAN": 5.51}, "in_HSE06": {"net_spin_moment_mu_B": 0, "atoms": [{"atom": "C248", "bonds_angstrom": {"O234": 1.284, "O235": 1.285, "C12": 1.502}, "bond_angles_degrees": [116.8, 120.9, 121.9], "iao_charge": 0.63}, {"atom": "Si5", "bonds_angstrom": {"O202": 1.614, "O199": 1.72, "C18": 1.837, "C12": 1.853}, "bond_angles_degrees": [92.0, 94.6, 109.0, 114.3, 120.7, 124.3], "iao_charge": 1.46, "iao_charge_in_the_clean_stack": 1.29}, {"atom": "C6", "bonds_angstrom": {"O199": 1.269, "Si7": 1.88, "Si19": 1.889}, "bond_angles_degrees": [108.4, 122.7, 127.1], "iao_charge": -0.1, "iao_charge_in_the_clean_stack": -0.63}], "new_bonds_angstrom": {"Si5–O199": 1.72, "C12–C248": 1.5, "O234–C248": 1.28, "O235–C248": 1.29}, "broken_bonds_angstrom": {"Si5–C6": 2.51}, "largest_move_of_a_host_atom_angstrom": {"within 5 Å": 0.74, "beyond": 0.24}, "localised_orbitals": [{"eV": 2.47, "spin": "both", "filling": 0.0, "share_on_the_near_atoms": 0.84, "largest_shares": {"C248": 0.39, "O235": 0.11, "O234": 0.11}}], "included_correction_for_periodic_images_eV": 0.45, "near_atoms_angstrom": {"C248": [-0.45, -0.43, -0.02], "O235": [-0.88, 0.78, 0.07], "O234": [-0.35, -0.91, -1.21], "C12": [0.06, -1.19, 1.17], "O199": [1.69, 0.71, 0.58], "Si5": [1.89, -0.9, 1.15], "Si15": [-1.62, 1.84, 1.3], "C6": [2.01, 1.59, 1.44], "Si31": [-0.8, -0.6, 2.81], "Si188": [-1.3, -0.65, -2.63], "O202": [2.87, -1.34, -0.05], "C32": [-0.77, 1.28, 2.82], "O226": [-2.84, -1.62, -0.1], "O244": [-2.29, 0.54, -2.27], "Si11": [0.03, -3.1, 1.32], "O239": [-0.93, -3.41, 0.08], "Si19": [0.94, 1.99, 2.94], "C18": [2.72, -1.23, 2.75], "Si7": [3.83, 2.02, 1.19]}}, "change of HSE06's formation energy in a cell of twice the area, eV": 0.0, "higher_forms_without_the_electronic_search": {"r²SCAN": [{"eV_higher": 0.3, "net_spin_moment_mu_B": 0, "new_bonds_angstrom": {"Si7–O199": 1.73, "C12–C248": 1.49, "O234–C248": 1.29, "O235–C248": 1.31}, "broken_bonds_angstrom": {"C6–Si7": 2.49}}, {"eV_higher": 0.44, "net_spin_moment_mu_B": 0, "new_bonds_angstrom": {"C12–O199": 1.47, "O199–C248": 1.27, "O234–C248": 1.29, "O235–C248": 1.27}, "broken_bonds_angstrom": {"C6–O199": 3.45}}, {"eV_higher": 0.53, "net_spin_moment_mu_B": 0, "new_bonds_angstrom": {"O199–C248": 1.29, "O234–C248": 1.29, "O235–C248": 1.27}}]}}, {"charge": "+1", "formation_energy_eV": {"HSE06": 5.21, "HISS": 5.21, "r²SCAN": 5.65}, "in_HSE06": {"net_spin_moment_mu_B": 1, "atoms": [{"atom": "C248", "bonds_angstrom": {"O235": 1.265, "O199": 1.281, "O234": 1.29}, "bond_angles_degrees": [116.8, 119.7, 123.4], "iao_charge": 0.78}, {"atom": "C12", "bonds_angstrom": {"Si5": 1.807, "Si11": 1.824, "Si31": 1.832}, "bond_angles_degrees": [110.9, 114.2, 120.3], "iao_charge": -0.89, "iao_charge_in_the_clean_stack": -1.16}], "new_bonds_angstrom": {"O199–C248": 1.28, "O234–C248": 1.29, "O235–C248": 1.27}, "largest_move_of_a_host_atom_angstrom": {"within 5 Å": 0.58, "beyond": 0.23}, "hirshfeld_spins": {"C12": 0.58}, "hyperfine_couplings_MHz": [{"atom": "C12", "isotope": "C-13", "isotropic": 84.3, "principal_values": [19.6, 19.8, 213.6]}, {"atom": "Si5", "isotope": "Si-29", "isotropic": 36.0, "principal_values": [31.4, 37.2, 39.3]}, {"atom": "Si31", "isotope": "Si-29", "isotropic": 35.2, "principal_values": [34.3, 34.4, 36.8]}, {"atom": "C44", "isotope": "C-13", "isotropic": 24.4, "principal_values": [18.4, 18.5, 36.2]}], "localised_orbitals": [{"eV": 1.59, "spin": "down", "filling": 0.0, "share_on_the_near_atoms": 0.67, "largest_shares": {"C12": 0.54}}], "included_correction_for_periodic_images_eV": 0.14, "near_atoms_angstrom": {"C248": [0.14, 0.66, -0.56], "O235": [-0.91, 1.15, -0.05], "O234": [0.04, -0.14, -1.56], "O199": [1.32, 0.97, -0.17], "C12": [0.29, -1.32, 1.55], "C6": [1.87, 1.13, 1.26], "Si5": [1.99, -0.73, 1.38], "Si15": [-1.65, 1.92, 1.31], "Si188": [-1.19, -0.42, -2.75], "Si31": [-0.8, -0.63, 2.85], "O202": [2.86, -1.22, 0.08], "C32": [-0.8, 1.25, 2.8], "O226": [-2.81, -1.56, -0.11], "O244": [-2.27, 0.69, -2.42], "O239": [-0.86, -3.28, 0.16], "Si11": [0.12, -3.13, 1.44], "Si19": [0.96, 1.86, 2.79]}}, "change of HSE06's formation energy in a cell of twice the area, eV": 0.01, "higher_forms_without_the_electronic_search": {"r²SCAN": [{"eV_higher": 0.04, "net_spin_moment_mu_B": 1, "new_bonds_angstrom": {"O199–C248": 1.28, "O234–C248": 1.3, "O235–C248": 1.27}}]}}, {"charge": "0", "formation_energy_eV": {"HSE06": 5.44, "HISS": 5.89, "r²SCAN": 5.62}, "in_HSE06": {"net_spin_moment_mu_B": 0, "atoms": [{"atom": "C248", "bonds_angstrom": {"O235": 1.377, "O234": 1.389, "O199": 1.445, "C12": 1.632}, "bond_angles_degrees": [104.6, 107.5, 107.5, 107.6, 113.4, 115.5], "iao_charge": 0.62}], "new_bonds_angstrom": {"C12–C248": 1.63, "O199–C248": 1.45, "O234–C248": 1.39, "O235–C248": 1.38}, "largest_move_of_a_host_atom_angstrom": {"within 5 Å": 0.36, "beyond": 0.22}, "included_correction_for_periodic_images_eV": 0.0, "near_atoms_angstrom": {"C248": [0.0, 0.0, 0.0], "O235": [-1.08, 0.84, 0.11], "O234": [-0.07, -0.61, -1.25], "O199": [1.15, 0.88, -0.01], "C12": [0.2, -1.06, 1.23], "C6": [1.83, 1.12, 1.28], "Si5": [2.0, -0.7, 1.41], "Si15": [-1.67, 1.85, 1.3], "Si188": [-1.13, -0.56, -2.52], "Si31": [-0.78, -0.59, 2.78], "O202": [2.86, -1.22, 0.11], "C32": [-0.81, 1.29, 2.83], "Si11": [0.09, -2.97, 1.3], "O244": [-2.24, 0.58, -2.32], "O226": [-2.87, -1.59, -0.12], "O239": [-0.91, -3.31, 0.08], "Si19": [0.96, 1.87, 2.79]}}, "change of HSE06's formation energy in a cell of twice the area, eV": 0.0, "higher_forms_without_the_electronic_search": {"HSE06": [{"eV_higher": 0.79, "net_spin_moment_mu_B": 2, "new_bonds_angstrom": {"O199–C248": 1.19, "O234–C248": 1.34, "O235–C248": 1.33}, "broken_bonds_angstrom": {"C6–O199": 2.79}}], "r²SCAN": [{"eV_higher": 0.5, "net_spin_moment_mu_B": 2, "new_bonds_angstrom": {"O199–C248": 1.19, "O234–C248": 1.35, "O235–C248": 1.34}, "broken_bonds_angstrom": {"C6–O199": 2.78}}, {"eV_higher": 0.72, "net_spin_moment_mu_B": 0, "new_bonds_angstrom": {"C12–C248": 1.5, "Si178–O235": 1.81, "O199–C248": 1.33, "O234–C248": 1.29}}, {"eV_higher": 1.07, "net_spin_moment_mu_B": 0, "new_bonds_angstrom": {"C12–O234": 1.48, "Si188–O199": 1.67, "O199–C248": 1.3, "O234–C248": 1.27, "O235–C248": 1.27}, "broken_bonds_angstrom": {"C6–O199": 4.07, "Si188–O234": 3.28}}]}}, {"charge": "−1", "formation_energy_eV": {"HSE06": 7.92, "HISS": 8.67, "r²SCAN": 7.41}, "in_HSE06": {"net_spin_moment_mu_B": 1, "atoms": [{"atom": "C248", "bonds_angstrom": {"O199": 1.212, "O234": 1.315, "C12": 1.554}, "bond_angles_degrees": [116.0, 120.0, 123.1], "iao_charge": 0.6}, {"atom": "C6", "bonds_angstrom": {"Si19": 1.802, "Si7": 1.81, "Si5": 1.819}, "bond_angles_degrees": [112.0, 116.7, 122.0], "iao_charge": -0.88, "iao_charge_in_the_clean_stack": -0.63}, {"atom": "O199", "bonds_angstrom": {"C248": 1.212}, "iao_charge": -0.45, "iao_charge_in_the_clean_stack": -0.65}], "new_bonds_angstrom": {"C12–C248": 1.55, "Si178–O235": 1.79, "O199–C248": 1.21, "O234–C248": 1.32}, "broken_bonds_angstrom": {"C6–O199": 2.61}, "largest_move_of_a_host_atom_angstrom": {"within 5 Å": 1.05, "beyond": 0.32}, "hirshfeld_spins": {"C6": 0.59}, "hyperfine_couplings_MHz": [{"atom": "C6", "isotope": "C-13", "isotropic": 105.2, "principal_values": [37.7, 37.8, 240.1]}, {"atom": "O199", "isotope": "O-17", "isotropic": -30.5, "principal_values": [-45.1, -23.7, -22.6]}, {"atom": "Si19", "isotope": "Si-29", "isotropic": 35.7, "principal_values": [34.3, 35.2, 37.7]}, {"atom": "Si7", "isotope": "Si-29", "isotropic": 34.6, "principal_values": [32.9, 34.5, 36.5]}], "localised_orbitals": [{"eV": 0.65, "spin": "up", "filling": 1.0, "share_on_the_near_atoms": 0.55, "largest_shares": {"C6": 0.44, "C26": 0.07}}, {"eV": 3.41, "spin": "down", "filling": 0.0, "share_on_the_near_atoms": 0.57, "largest_shares": {"C6": 0.48}}], "included_correction_for_periodic_images_eV": 0.14, "near_atoms_angstrom": {"C248": [0.15, -0.64, -0.3], "O199": [0.94, 0.23, -0.58], "C12": [0.22, -1.18, 1.16], "O234": [-0.56, -1.22, -1.24], "O235": [-1.36, 1.47, -0.28], "Si5": [1.97, -0.55, 1.31], "C6": [2.04, 1.25, 1.56], "Si31": [-0.77, -0.56, 2.7], "Si15": [-1.68, 1.98, 1.2], "Si188": [-1.28, -0.68, -2.64], "C32": [-0.77, 1.32, 2.74], "O202": [2.91, -1.19, 0.12], "O226": [-2.87, -1.54, -0.07], "O244": [-2.12, 0.64, -2.44], "Si11": [0.12, -3.05, 1.39], "O239": [-0.93, -3.38, 0.22], "Si19": [0.99, 1.93, 2.86], "Si7": [3.69, 1.91, 1.22]}}, "change of HSE06's formation energy in a cell of twice the area, eV": 0.0, "higher_forms_without_the_electronic_search": {"HSE06": [{"eV_higher": 0.1, "net_spin_moment_mu_B": 1, "new_bonds_angstrom": {"O199–C248": 1.19, "O234–C248": 1.34, "O235–C248": 1.33}, "broken_bonds_angstrom": {"C6–O199": 2.74}}], "r²SCAN": [{"eV_higher": 0.13, "net_spin_moment_mu_B": 1, "new_bonds_angstrom": {"O199–C248": 1.19, "O234–C248": 1.35, "O235–C248": 1.34}, "broken_bonds_angstrom": {"C6–O199": 2.74}}, {"eV_higher": 0.42, "net_spin_moment_mu_B": 1, "new_bonds_angstrom": {"Si5–O199": 1.81, "C12–C248": 1.64, "O199–C248": 1.33, "O234–C248": 1.39, "O235–C248": 1.47}, "broken_bonds_angstrom": {"C6–O199": 2.44}}, {"eV_higher": 1.58, "net_spin_moment_mu_B": 1, "new_bonds_angstrom": {"C12–C248": 1.52, "Si178–O235": 1.76, "O199–C248": 1.44, "O234–C248": 1.36}}, {"eV_higher": 1.84, "net_spin_moment_mu_B": 1, "new_bonds_angstrom": {"Si5–O199": 1.74, "C12–C248": 1.53, "O234–C248": 1.38, "O235–C248": 1.39}}]}}, {"charge": "−2", "formation_energy_eV": {"HSE06": 10.73, "HISS": 11.87, "r²SCAN": 9.87}, "in_HSE06": {"net_spin_moment_mu_B": 0, "atoms": [{"atom": "C248", "bonds_angstrom": {"O199": 1.186, "O235": 1.324, "O234": 1.359}, "bond_angles_degrees": [112.0, 121.2, 126.6], "iao_charge": 0.74}, {"atom": "C6", "bonds_angstrom": {"Si19": 1.753, "Si7": 1.762, "Si5": 1.792}, "bond_angles_degrees": [111.7, 112.3, 116.8], "iao_charge": -1.26, "iao_charge_in_the_clean_stack": -0.63}, {"atom": "O199", "bonds_angstrom": {"C248": 1.186}, "iao_charge": -0.44, "iao_charge_in_the_clean_stack": -0.65}], "new_bonds_angstrom": {"O199–C248": 1.19, "O234–C248": 1.36, "O235–C248": 1.32}, "broken_bonds_angstrom": {"C6–O199": 3.0}, "largest_move_of_a_host_atom_angstrom": {"within 5 Å": 1.45, "beyond": 0.14}, "localised_orbitals": [{"eV": 2.17, "spin": "both", "filling": 1.0, "share_on_the_near_atoms": 0.62, "largest_shares": {"C12": 0.49, "C18": 0.08}}, {"eV": 2.48, "spin": "both", "filling": 1.0, "share_on_the_near_atoms": 0.66, "largest_shares": {"C6": 0.51}}], "included_correction_for_periodic_images_eV": 0.17, "near_atoms_angstrom": {"C248": [0.02, 0.7, -1.0], "O235": [-0.88, 1.19, -0.16], "O234": [-0.35, -0.51, -1.49], "C12": [0.27, -1.27, 1.46], "O199": [1.0, 1.24, -1.38], "Si5": [1.9, -0.57, 1.37], "Si15": [-1.51, 1.86, 1.24], "C6": [1.97, 1.22, 1.45], "Si31": [-0.71, -0.65, 2.79], "O202": [2.84, -1.14, 0.1], "Si188": [-1.37, -0.54, -2.75], "C32": [-0.73, 1.26, 2.82], "O226": [-2.81, -1.61, -0.09], "Si11": [0.16, -3.03, 1.43], "Si19": [1.06, 1.84, 2.82], "O239": [-0.85, -3.44, 0.2], "O244": [-2.36, 0.71, -2.55], "Si7": [3.61, 1.83, 1.24]}}, "change of HSE06's formation energy in a cell of twice the area, eV": 0.12, "higher_forms_without_the_electronic_search": {"HSE06": [{"eV_higher": 0.04, "net_spin_moment_mu_B": 0, "new_bonds_angstrom": {"C12–C248": 1.57, "Si178–O235": 1.78, "O199–C248": 1.2, "O234–C248": 1.34}, "broken_bonds_angstrom": {"C6–O199": 2.77}}], "r²SCAN": [{"eV_higher": 0.16, "net_spin_moment_mu_B": 0, "new_bonds_angstrom": {"C6–C248": 1.53, "O199–C248": 1.2, "O235–C248": 1.37}, "broken_bonds_angstrom": {"C6–O199": 2.39}}, {"eV_higher": 2.61, "net_spin_moment_mu_B": 0, "new_bonds_angstrom": {"Si5–O199": 1.72, "C12–C248": 1.61, "O234–C248": 1.44, "O235–C248": 1.45}}]}}], "to_add_to_HSE06's_formation_energies_eV": {"with C from 4H-SiC that is in equilibrium with the element Si": 0.55, "with Si from amorphous SiO₂ that is in equilibrium with the element O": -8.58}, "charges_tried_and_not_held": {"r²SCAN": {"+4": "a hole lay in the stack's own filled states, wholly or in part", "+3": "a hole lay in the stack's own filled states, wholly or in part"}}, "agreement_of_the_functionals": {"formation_energies_of_one_sign": "5 of 5"}, "run_times": ["r²SCAN relaxation in our DFT code, 37 runs (247 atoms): 31 to 1,174 s each on 16 vCPUs (AMD EPYC, AMD EPYC 9755, Intel Xeon, Intel Xeon Platinum 8488C).", "search of the defect's forms with the learned potential PET-MAD, 2 runs (247 atoms): 260 to 474 s each on 16 vCPUs (AMD EPYC).", "r²SCAN single point with a search for lower states in our DFT code, 7 runs (247 atoms): 78 to 662 s each on 16 vCPUs (AMD EPYC, Intel Xeon, Intel Xeon 6975P-C).", "r²SCAN rough single points on the proposed forms in our DFT code, 5 runs (247 atoms): 29 to 226 s each on 16 vCPUs (Intel Xeon).", "relaxations with a learned potential, and not DFT, 10 runs (247 atoms): 8 to 17 s each on one shared H100.", "HSE06 relaxation in our DFT code, 11 runs (247 atoms): 183 to 820 s each on 16 vCPUs (AMD EPYC, Intel Xeon, Intel Xeon 6975P-C).", "HSE06 single point with a search for lower states in our DFT code (247 atoms): 29 s on one H200.", "HSE06 single point with a search for lower states in our DFT code, 9 runs (247 atoms): 703 to 2,387 s each on 16 vCPUs (AMD EPYC, AMD EPYC 9755, Intel Xeon).", "HISS single point with a search for lower states in our DFT code, 5 runs (247 atoms): 912 to 3,679 s each on 16 vCPUs (AMD EPYC, Intel Xeon).", "HISS single point with a search for lower states in our DFT code (247 atoms): 47 s on one H200.", "TASK single point with a search for lower states in our DFT code, 6 runs (247 atoms): 69 to 278 s each on 16 vCPUs (AMD EPYC, Intel Xeon).", "HSE06 relaxation in our DFT code, 4 runs (494 atoms): 422 to 749 s each on 32 vCPUs (AMD EPYC).", "HSE06 relaxation in our DFT code, 2 runs (494 atoms): 59 to 66 s each on one H100."]}